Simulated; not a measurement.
{"fragment": "MoN(CO)3", "formula": "MoC3NO3", "face": "β-Mo₂N(001)", "about": "Part of a network of reactions for the thermal atomic layer deposition of Mo2N on itself. The slab was cut from the crystal at rev-vdW-DF2's lattice (a = 4.244, c = 7.987 Å), and is 10.3 Å thick, with its lowest 67% of atoms held and Mo and N outermost. In rev-vdW-DF2 it had the lowest surface energy of 12 endings with the film's own formula, of 8 low-index faces that aren't polar, each in its smallest cell. In rev-vdW-DF2's tests of this slab with Cl, CO and an adatom, a finer k-mesh than the energies' moved an energy of adsorption by up to 0.03 eV (1.3%), a wider cell (where the site was the same) by 0.01 eV (0.4%), and more held layers by 0.01 eV (0.6%), where the percentages are of those energies' mean size. In rev-vdW-DF2 3.5% of the bulk crystal's phonon modes are imaginary, down to 125i cm⁻¹, so it may distort, though this slab didn't. By that functional's static energies this ending would take up more N wherever the film is stable, so a lone fragment here binds to a face that would probably be partly covered. Vibrations are taken on a rigid slab, so by the reduced mass the stretch of a bond to one of its N, other than H's, can be a quarter or more too low. The film is taken to be this form of the crystal, though it may grow in another, or be amorphous.", "method": "Plane-wave PAW DFT. rev-vdW-DF2 made the structures and vibrations, from starts that learned potentials proposed, and r²SCAN+rVV10, optB88-vdW and RPBE are single points on those structures. optB88-vdW is close kin to rev-vdW-DF2, so their agreement shows little, and RPBE has no dispersion, so it binds large fragments too weakly. A star marks what is adsorbed. Each fragment is alone in its cell on a clean face, where a film that grows is crowded and rough. Energies are electronic, with no zero-point energy unless they say so. The slab is Mo72N36, with its lowest 72 atoms held, in a cell of 1.08 nm² by 27.5 Å, with a dipole correction. Its k-mesh is 2×2 shifted for structures and 3×3 shifted for energies, which are extrapolated from a Gaussian smearing of 0.2 eV. Each energy had a search for lower electronic states. rev-vdW-DF2's also tested for a magnet, and the other methods have spin only where it found one. Free molecules and solids were relaxed in rev-vdW-DF2 too, in cells and meshes of their own, and each method has one cutoff for them and the slab. Atoms count as bonded within 1.22 times the sum of their covalent radii plus 0.1 Å, and hollows of different stacking aren't told apart. Wavenumbers are with the slab held still, so by the reduced mass the stretch of a bond to one of its atoms is too low, by up to about half where that atom is much the lighter.", "search": "The learned potential PET-MAD relaxed 112 starts, which were made by docking it at random sites. It then tried 96 changes to the lowest. Another learned potential relaxed 144 more starts. DFT relaxed 5 of the proposed structures.", "known_errors": ["Against 9 binding energies of H, O and small molecules on Ru, Rh and Ir, derived from measurements, the mean absolute error was 0.33 eV (29% of the mean size) in rev-vdW-DF2, 0.49 (43%) in r²SCAN+rVV10, 0.33 (29%) in optB88-vdW and 0.29 (25%) in RPBE. In rev-vdW-DF2, all of them were too strong. RPBE's error is mostly that of NH₃ and two alkanes, which it binds too weakly or not at all. In rev-vdW-DF2, 7 differences between them of over 0.2 eV (0.61 on average) were 25% off, and 100% had the right sign. So rev-vdW-DF2 missed our pass mark (0.2 eV and 25%, with differences under 50% off and 85% right in sign). Trends between faces are barely tested. No measured case had a halogen, a precursor or a large ligand, or was on Mo or a compound.", "In all 26 whole reactions that were checked against tabulated enthalpies (of metal halides, carbonyls and RuO₄), all four methods put the way from the gaseous precursor to the film too far uphill, by a mean 1.6 to 1.9 eV a molecule (47% to 57% of the mean size). Their spread doesn't show this error, and how it's shared among the steps is unknown.", "A random 75 early fragments were searched again, about three times as hard and from another seed. In rev-vdW-DF2 that found a state over 0.1 eV lower (3% of a mean formation energy) in 6 of them, by at most 0.8 eV. The larger ones among them had had about 50 to 65 starts on PET-MAD, where later ones have 112."], "first_starts_that_became_something_else_on_PET-MAD": {"MoN(CO)2* + CO*": 16, "Mo(CO)3* + N*": 4, "MoN(CO)* + 2 CO*": 1}, "formation_energy_eV": {"reaction": "Mo(solid) + 3 CH4(g) + 3 H2O(g) + NH3(g) → MoN(CO)3* + 10.5 H2(g)", "rev-vdW-DF2": 3.71, "r²SCAN+rVV10": 4.31, "optB88-vdW": 3.33, "RPBE": 5.86, "range": "2.53 eV, 59% of their mean size (0.98 eV without RPBE)", "signs": "agree"}, "in_rev-vdW-DF2": {"bonded": "Mo to 4 Mo and 1 N; C to 2 Mo (×2); O to 2 Mo (×2); N to 1 Mo", "bonds_to_the_slab_Å": {"Mo1–N(s)": [2.3], "Mo1–Mo(s)": [2.71, 3.0, 3.02, 3.17], "C2–Mo(s)": [2.16, 2.19], "O3–Mo(s)": [2.19, 2.29], "C6–Mo(s)": [2.15, 2.2], "O7–Mo(s)": [2.2, 2.27], "N8–Mo(s)": [1.81]}, "own_bonds_Å": {"Mo1–C2": 2.12, "C2–O3": 1.36, "Mo1–C4": 2.0, "C4–O5": 1.16, "Mo1–C6": 2.11, "C6–O7": 1.36, "Mo1–N8": 1.96}, "bader_charge_e": -2.46, "bader_charges_e": {"Mo1": 1.46, "C2": -0.19, "O3": -1.08, "C4": 0.77, "O5": -1.08, "C6": -0.18, "O7": -1.08, "N8": -1.08}, "work_function_eV": {"clean": 4.15, "with_it": 5.1}, "d_band_centre_of_the_bonded_atoms_when_clean_eV": -0.3, "largest_move_of_a_slab_atom_Å": 0.48, "wavenumbers_cm-1": "41 52 123 143 184 190 252 264 326 341 377 389 407 432 436 438 444 497 498 534 663 1012 1015 1946", "poses_and_their_eV_above_it_on_the_structures_mesh": [["Mo to 4 Mo and 1 N; C to 2 Mo (×2); O to 2 Mo (×2); N to 1 Mo", 0.0], ["Mo to 4 Mo and 1 N; C to 2 Mo (×2); O to 2 Mo (×2); N to 2 Mo", 0.21], ["Mo to 4 Mo and 1 N; C to 2 Mo; O to 2 Mo; C to 1 Mo; O to 1 Mo; N to 2 Mo", 0.26], ["Mo to 4 Mo and 1 N; C to 1 Mo; O to 1 Mo; N to 2 Mo", 0.43]], "structure_Å": "Mo1 0.00 0.00 1.79; C2 0.32 -1.98 1.12; O3 0.35 -3.33 1.31; C4 -0.52 -0.51 3.65; O5 -0.84 -0.83 4.72; C6 -1.98 0.30 1.11; O7 -3.33 0.30 1.31; N8 1.37 1.40 1.69; Mo(s) -1.25 1.67 -0.37; Mo(s) 1.69 -1.24 -0.38; N(s) 0.29 0.27 -0.48; Mo(s) -1.26 -1.28 -0.24; Mo(s) 1.85 1.85 0.00; Mo(s) -1.11 -4.15 -0.25; Mo(s) 1.72 -4.08 -0.23; Mo(s) -4.15 -1.10 -0.27; Mo(s) -4.09 1.67 -0.23"}, "run_times": ["a search for a fragment's poses with the learned potential PET-MAD (116 atoms): 1,933 s on 16 vCPUs (Intel Xeon).", "relaxations with a learned potential, and not DFT (116 atoms): 35 s on one shared H100.", "rev-vdW-DF2 relaxation of a slab, 6 runs (108 to 116 atoms): 56 to 1,709 s each on 16 vCPUs (AMD EPYC, Intel Xeon).", "rev-vdW-DF2 single point on a slab, with a search for lower electronic states, 3 runs (108 to 116 atoms): 31 to 1,487 s each on 16 vCPUs (AMD EPYC, Intel Xeon).", "r²SCAN+rVV10 single point on a slab, with a search for lower electronic states, 2 runs (108 to 116 atoms): 192 to 227 s each on 16 vCPUs (AMD EPYC).", "optB88-vdW single point on a slab, with a search for lower electronic states, 2 runs (108 to 116 atoms): 95 to 107 s each on 16 vCPUs (AMD EPYC, Intel Xeon).", "RPBE single point on a slab, with a search for lower electronic states, 2 runs (108 to 116 atoms): 79 to 122 s each on 16 vCPUs (AMD EPYC, Intel Xeon).", "rev-vdW-DF2 force constants of an adsorbate by finite differences in the DFT code, 2 runs (116 atoms): 504 to 831 s each on 16 vCPUs (AMD EPYC, Intel Xeon)."]}